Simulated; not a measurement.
{"formula": "Na4BeCl6", "space_group": "Cc", "property": "refractive index and optical absorption", "method": {"name": "r²SCAN+rVV10 by independent particles, moved to HSE06's gap, without excitons, local fields, phonons or spin–orbit coupling", "program": "dft", "known_error": "In our tests on 54 crystals with direct gaps over 1.2 eV, it missed the refractive index measured below the gap by 3% on average, while Abbe numbers were about a quarter too high, and absorption near the edge was often only half the measured."}, "notes": ["The onsets rest on HSE06's gap, which is too narrow in such halides, and leave out excitons, which lower a real edge and so take back part of that error. In our tests on five, that gap lay from 1.5 eV under the measured edge of absorption to 0.3 above it.", "The remaining notes are on the crystal's structure and ground state.", "The gap of a halide in r²SCAN+rVV10 is typically 25 to 35% too narrow, by our tests."], "values": {"refractive_index_at_long_wavelengths": 1.55, "electronic_permittivity": 2.42, "refractive_index_at_589_nm": 1.57, "birefringence_at_long_wavelengths": 0.002, "birefringence_at_589_nm": 0.002, "abbe_number": 50, "onset_of_direct_absorption_at_1_per_μm_eV": 6.6, "onset_above_band_gap_eV": 0.07, "onset_of_direct_absorption_at_10_per_μm_eV": 7.39, "direct_absorption_at_589_nm_per_μm": 0, "efficiency_of_an_ideal_solar_cell_0.5_μm_thick_by_direct_absorption_percent": 0.0}, "structure": {"cell": {"a": 12.739, "b": 6.978, "c": 13.106, "beta": 112.2}, "sites": [["Na", "4a", 0, 0.1265, 0], ["Na", "4a", 0.1211, 0.301, 0.3387], ["Na", "4a", 0.2869, 0.338, 0.6899], ["Na", "4a", 0.3435, 0.1315, 0.0036], ["Be", "4a", 0.0525, 0.2427, 0.7437], ["Cl", "4a", 0.0773, 0.4763, 0.6583], ["Cl", "4a", 0.1314, 0.3032, 0.9078], ["Cl", "4a", 0.1327, 0.0166, 0.707], ["Cl", "4a", 0.3097, 0.2377, 0.5065], ["Cl", "4a", 0.3852, 0.2934, 0.2024], ["Cl", "4a", 0.4464, 0.2967, 0.8881]], "relaxed_in": "r²SCAN+rVV10", "starting_structure": "a calculated one from the Alexandria database"}, "ground_state": {"method": "r²SCAN+rVV10", "program": "dft", "energy_above_hull_meV_per_atom": 60, "magnetic_order": "none"}, "notes_on_the_results": {"notes": ["Every transition is moved up by 0.77 eV, which makes the least direct gap 6.53 eV, as in HSE06. That is also its band gap.", "The transition across r²SCAN+rVV10's least direct gap, at Γ, is allowed: its Kane energy 2|p|²/m is 2.06 eV, as a mean over polarisations. That is summed over the 2 transitions within about 0.03 eV of the lowest.", "Some polarisation reaches 1 per μm at 6.55 eV, and at 6.85 eV all of them do, a spread of 0.30 eV. The first polarisation lies along b and the last at 23° from a, 90° apart.", "Up to 14 eV, the mean ε₂, smoothed by 0.1 eV, has a peak of 4.2 at 11.0 eV."]}, "run_times": {"this_property": ["HSE06 single point with band energies (22 atoms, 15 k-points, bands at 5 k-points): 32 s on 16 vCPUs (Intel Xeon).", "r²SCAN+rVV10 single point with independent-particle optics (22 atoms, 32 k-points, 187 bands, k·p interpolation between the k-points): 17 s on 16 vCPUs (AMD EPYC).", "r²SCAN+rVV10 single point with independent-particle optics (22 atoms, 32 k-points, 1 k-point for the optics, 63 empty bands): 15 s on 16 vCPUs (AMD EPYC).", "Together these used 17 vCPU-minutes."]}}